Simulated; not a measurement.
{"formula": "Ba6MgSi2", "space_group": "Immm", "property": "electric field gradients and quadrupole couplings", "method": {"name": "r²SCAN", "program": "dft", "known_error": "In our tests on 74 crystals, none a known magnet or with a U, 83 quadrupole couplings lay typically 10% from the measured ones, but small ones can be far off, and in four salts with nearly degenerate d orbitals Fe's Mössbauer splittings were mostly 1.6 to 3 times too large."}, "notes": ["The gradients are for atoms at rest. Vzz is the tensor's principal value of largest size. A coupling is the size of eQVzz/h, for the isotope's tabulated quadrupole moment Q (Stone, IAEA, INDC(NDS)-0833, 2021). A site's number counts its element's sites in the structure's order."], "caution": "Some of these results are doubtful; see the notes after them.", "structure": {"cell": {"a": 11.66, "b": 11.5, "c": 12.012}, "sites": [["Ba", "8l", 0, 0.3073, 0.319], ["Ba", "8m", 0.2177, 0, 0.2235], ["Ba", "8n", 0.18, 0.2943, 0], ["Mg", "2a", 0, 0, 0], ["Mg", "2c", 0.5, 0.5, 0], ["Si", "4e", 0.392, 0, 0], ["Si", "4j", 0.5, 0, 0.3974]], "relaxed_in": "r²SCAN", "starting_structure": "a calculated one from the Alexandria database"}, "values": {"sites": {"Ba1": {"Vzz_1e21_V_per_m2": 7.23, "asymmetry": 0.99, "isotope": "137Ba", "quadrupole_coupling_size_MHz": 41.3, "highest_NQR_line_MHz": 23.8}, "Ba2": {"Vzz_1e21_V_per_m2": -8.17, "asymmetry": 0.98, "isotope": "137Ba", "quadrupole_coupling_size_MHz": 46.6, "highest_NQR_line_MHz": 26.8}, "Ba3": {"Vzz_1e21_V_per_m2": -11.4, "asymmetry": 0.11, "isotope": "137Ba", "quadrupole_coupling_size_MHz": 64.8, "highest_NQR_line_MHz": 32.5}, "Mg1": {"Vzz_1e21_V_per_m2": -1.51, "asymmetry": 0.92, "Vzz_axis": "at 86° to its shortest bond (to Ba)", "isotope": "25Mg", "quadrupole_coupling_size_MHz": 7.29, "highest_NQR_line_MHz": 1.95}, "Mg2": {"Vzz_1e21_V_per_m2": 0.37, "asymmetry": 0.85, "Vzz_axis": "along c", "isotope": "25Mg", "quadrupole_coupling_size_MHz": 1.79, "highest_NQR_line_MHz": 0.486}, "Si1": {"Vzz_1e21_V_per_m2": 3.41, "asymmetry": 0.86}, "Si2": {"Vzz_1e21_V_per_m2": -2.13, "asymmetry": 0.8}}}, "ground_state": {"method": "r²SCAN", "program": "dft", "energy_above_hull_meV_per_atom": 52, "magnetic_order": "antiferromagnetic"}, "notes_on_the_results": {"notes": ["At Mg2, a coarser mesh of k-points changes the gradient by 10%.", "At Ba1, Ba2, Ba3, Si1 and Si2, a coarser mesh of k-points may change the gradient by up to a quarter, or by 0.04 × 10²¹ V/m² where it is small.", "The gradients are those of the magnetic state, whose order, uneven filling of the orbitals or slight distortion can give a site a gradient or an asymmetry that the structure's symmetry forbids. Where it makes a site's atoms differ, the largest is given. Vzz runs from −11.4 to −10.4 at Ba3. An NQR line leaves out the hyperfine field of that order, which would split it.", "Where the asymmetry is near 1, Vzz's sign and axis say little.", "The remaining notes are on the crystal's structure and ground state.", "DFT often gives a metal weak moments that the real one lacks, so this one's may not be real.", "In its magnetic order, a distortion strains the crystal by up to 0.5% and shifts atoms by up to 0.03 Å, which is averaged out in the structure that is given."]}, "run_times": {"this_property": ["r²SCAN single point with electric field gradients, with its SCF unconverged, 2 runs (36 atoms, spin-polarised): 8.3 min (32 k-points) and 18 min (75 k-points) on 16 vCPUs (AMD EPYC).", "r²SCAN single point with electric field gradients, 3 runs (36 atoms, spin-polarised): from 20 min (32 k-points) to 32 min (75 k-points) on 32 vCPUs, summing to 74 min.", "Together these used 47 vCPU-hours."]}}